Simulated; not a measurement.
{"material": "CrB₂ on 4H-SiC(000-1)", "family": "contacts to silicon carbide", "design": {"semiconductor": "4H-SiC", "face": "(000-1)", "contact": "CrB2"}, "name": "CrB₂ on 4H-SiC(000-1)", "semiconductor": "4H-SiC", "semiconductor_face": "(000-1)", "contact": "CrB2", "contact_structure": "AlB₂ type", "contact_space_group": "P6/mmm", "spin": "collinear, started from parallel moments", "terminating_element": null, "segregated_element": null, "method": "Periodic cells of alternating semiconductor and contact, each with two interfaces and its own orientation of the contact, which takes the strain. The learned potential PET-MAD chose each cell's endings and arrangement. Our DFT code then relaxed all but the semiconductor's middle in r²SCAN (PAW, 480 eV). A barrier joins r²SCAN's Fermi level to the bulk's HSE06 band edges through the electrostatic potential in that middle, with spin–orbit coupling in the valence edge. It is the named face's, and the interface energy is the mean of that face's and the opposite one's. The interface energy is against the bulk semiconductor and the strained contact, whose strain energy is r²SCAN's, at the chemical potentials given, which are in the middle of any range that is left free, and against the pure element for any added atoms. What any stress in that crystal adds to their difference is taken out. The comparison with measurements doesn't test that strain energy. The interface energy with no reservoir has each cell at the potentials that favour it least, of those that the two crystals allow. A relaxation has settled once its forces are under 0.12 eV/Å and the next step promises under 0.03 eV, or once they are under 0.35 eV/Å and two steps have gained under 0.03 eV.", "check_against_measurements": {"summary": "This method failed its comparison with measurements on such contacts. Against 8 published barriers of cleanly laid or reacted contacts on bare 6H-SiC, it was 0.39 eV off (root mean square), and 0.18 eV too high on average. Seven more, on oxygen-covered 3C-SiC, were 0.71 eV too low. Over all 15, the difference between two contacts was 0.51 eV off, which is worse than the 0.41 eV of predicting none, and had the right sign in only 12 of 23 pairs that differ by 0.2 eV or more. Most compounds, and interface energies, are unchecked. The calculated gaps are 0.11 to 0.14 eV under the measured ones in Hara's thesis (Kyoto University). So these values are this method's, and aren't known to be a real contact's.", "properties": {}}, "notes": ["with one cell, the barrier is that of the arrangement found, and another search could give a different one", "on this polar face the barrier is rough, as the potential's slope in the semiconductor's middle is followed in a straight line to the face", "every interface is clean and at 0 K; the search lets the outer 3 to 4 Å of each crystal mix, which for a reactive metal can take up most or all of the contact, as that may be only 11 Å thick", "the search is short and can miss the lowest arrangement, and the barriers have no image lowering or band bending", "the k-mesh is shifted to leave out the zone's centre, so states at a band's very edge aren't sampled; a negative barrier means that the Fermi level lies in the band, and its size is rough", "VASP supplied the band edges' small steps from the k-mesh to the true extrema, and the spin–orbit shift", "the search could add or remove outer atoms, so the element that meets the contact needn't be the one that usually ends this face"], "electron_barrier_eV": 0.98, "hole_barrier_eV": 2.15, "hse06_band_gap_eV": 3.14, "interface_energy_J_per_m2": 1.61, "interface_energy_with_no_reservoir_J_per_m2": 2.37, "values_are": "means over the cells", "cells_without_a_result": 0, "barrier_standard_error_eV": 0.27, "barrier_standard_error_is": "from the 0.27 eV by which such a contact's cells usually scatter", "chemical_potentials_against_the_elements_eV": {"Si": -0.36, "C": -0.36, "Cr": -0.64, "B": -0.32}, "cells": [{"contact_face": "(0001)", "contact_strains_percent": [3.2, 3.2], "area_angstrom2": 24.6, "formula": "C24B24Cr14Si27", "electron_barrier_eV": 0.98, "hole_barrier_eV": 2.15, "interface_energy_J_per_m2": 1.61, "rough_electron_barrier_at_the_opposite_face_eV": 1.01, "k_mesh": [6, 6, 1], "largest_force_eV_per_angstrom": 0.282, "relaxation_settled": true, "thickest_mixed_layer_angstrom": 0.0, "contact_atoms": 38, "contact_atoms_over_3.6_angstrom_from_the_semiconductors": 21, "structure_from_the_learned_potential": {"lattice_angstrom": [[4.614, 2.664, 0.0], [-4.614, 2.664, 0.0], [-1.515, 0.866, 34.558]], "species": ["Cr", "Cr", "Cr", "B", "B", "B", "B", "B", "B", "Cr", "Cr", "Si", "Si", "Si", "C", "C", "C", "Si", "Si", "Si", "C", "C", "C", "Si", "Si", "Si", "C", "C", "C", "Si", "Si", "Si", "C", "C", "C", "Si", "Si", "Si", "C", "C", "C", "Si", "Si", "Si", "C", "C", "C", "Si", "Si", "Si", "C", "C", "C", "Si", "Si", "Si", "C", "C", "C", "Si", "Si", "Si", "Cr", "Cr", "Cr", "B", "B", "B", "B", "B", "B", "Cr", "Cr", "Cr", "B", "B", "B", "B", "B", "B", "Cr", "Cr", "Cr", "B", "B", "B", "B", "B", "B"], "cartesian_positions_angstrom": [[-0.049, 3.636, -14.844], [-1.583, 0.981, -14.848], [-3.043, 3.494, -14.66], [0.022, 1.769, -13.273], [-1.565, 4.434, -13.263], [1.534, 2.64, -13.26], [-3.078, 1.809, -13.253], [-4.59, 2.686, -13.249], [-1.567, 2.686, -13.235], [-0.0, 3.554, -12.06], [3.078, 3.554, -12.061], [-1.557, 2.678, -10.366], [-4.595, 2.678, -10.364], [1.538, 2.646, -10.364], [-3.076, 3.555, -9.768], [-0.001, 3.556, -9.748], [-1.538, 0.893, -9.748], [0.001, 3.553, -7.866], [-3.075, 3.553, -7.86], [-1.536, 0.889, -7.867], [-3.075, 1.777, -7.257], [-1.538, 4.441, -7.256], [0.001, 1.777, -7.256], [0.001, 1.778, -5.348], [1.539, 4.441, -5.35], [-1.537, 4.442, -5.349], [1.539, 0.889, -4.727], [-1.537, 0.89, -4.726], [0.001, 3.554, -4.726], [1.538, 0.888, -2.832], [-1.538, 0.888, -2.832], [0.0, 3.552, -2.832], [-1.538, 2.664, -2.209], [0.0, 0.0, -2.209], [1.538, 2.664, -2.209], [-1.538, 2.664, -0.315], [0.0, 0.0, -0.315], [1.538, 2.664, -0.315], [1.538, 0.888, 0.315], [-1.538, 0.888, 0.315], [0.0, 3.552, 0.315], [1.538, 0.888, 2.203], [-1.538, 0.888, 2.203], [0.0, 3.552, 2.203], [0.0, 1.776, 2.826], [1.538, 4.44, 2.826], [-1.538, 4.44, 2.826], [-0.0, 1.777, 4.714], [1.538, 4.44, 4.714], [-1.538, 4.44, 4.714], [1.538, 0.889, 5.358], [-1.538, 0.888, 5.358], [0.0, 3.552, 5.358], [-0.0, 3.55, 7.231], [-1.538, 0.885, 7.231], [1.539, 0.885, 7.231], [1.537, 2.661, 7.867], [-1.536, 2.66, 7.867], [0.001, -0.001, 7.867], [1.538, 2.663, 9.725], [-0.001, -0.002, 9.725], [-1.54, 2.663, 9.725], [-3.077, 1.773, 11.343], [3.078, 1.773, 11.344], [0.0, 1.776, 11.359], [-1.535, 2.664, 12.655], [-4.614, 2.654, 12.657], [-1.54, 0.884, 12.66], [1.534, 2.664, 12.655], [1.539, 0.884, 12.66], [-0.0, 3.549, 12.677], [-3.01, 1.803, 14.114], [3.018, 1.808, 14.115], [0.001, 1.671, 14.175], [1.536, 2.647, 15.539], [-0.003, 3.537, 15.487], [-1.543, 2.65, 15.538], [1.534, 0.869, 15.56], [-0.003, -0.015, 15.545], [-1.542, 0.869, 15.559], [-3.139, 1.709, 16.9], [3.132, 1.71, 16.904], [-0.018, 1.886, 17.023], [1.535, 2.683, 18.39], [-0.009, 3.564, 18.417], [-1.542, 2.678, 18.402], [1.535, 0.906, 18.362], [-0.009, 0.022, 18.365], [-1.546, 0.912, 18.377]]}, "structure_relaxed_in_r2scan": {"lattice_angstrom": [[4.614, 2.664, 0.0], [-4.614, 2.664, 0.0], [-1.537, 0.906, 34.873]], "species": ["Cr", "Cr", "Cr", "B", "B", "B", "B", "B", "B", "Cr", "Cr", "Si", "Si", "Si", "C", "C", "C", "Si", "Si", "Si", "C", "C", "C", "Si", "Si", "Si", "C", "C", "C", "Si", "Si", "Si", "C", "C", "C", "Si", "Si", "Si", "C", "C", "C", "Si", "Si", "Si", "C", "C", "C", "Si", "Si", "Si", "C", "C", "C", "Si", "Si", "Si", "C", "C", "C", "Si", "Si", "Si", "Cr", "Cr", "Cr", "B", "B", "B", "B", "B", "B", "Cr", "Cr", "Cr", "B", "B", "B", "B", "B", "B", "Cr", "Cr", "Cr", "B", "B", "B", "B", "B", "B"], "cartesian_positions_angstrom": [[0.003, 3.549, -14.753], [-1.54, 0.889, -14.753], [-3.075, 3.552, -14.63], [0.015, 1.767, -13.249], [-1.552, 4.431, -13.249], [1.538, 2.654, -13.23], [-3.076, 1.793, -13.246], [-4.604, 2.669, -13.231], [-1.546, 2.669, -13.231], [-0.003, 3.552, -12.017], [3.08, 3.551, -12.017], [-1.562, 2.678, -10.375], [-4.587, 2.679, -10.376], [1.538, 2.635, -10.377], [-3.074, 3.553, -9.757], [0.0, 3.553, -9.75], [-1.538, 0.887, -9.75], [-0.007, 3.558, -7.884], [-3.079, 3.547, -7.867], [-1.537, 0.895, -7.884], [-3.08, 1.769, -7.245], [-1.545, 4.447, -7.254], [0.001, 1.783, -7.251], [-0.001, 1.78, -5.359], [1.538, 4.432, -5.354], [-1.544, 4.44, -5.361], [1.534, 0.883, -4.722], [-1.533, 0.886, -4.719], [-0.007, 3.555, -4.719], [1.538, 0.888, -2.832], [-1.538, 0.888, -2.832], [0.0, 3.552, -2.832], [-1.538, 2.664, -2.209], [0.0, 0.0, -2.209], [1.538, 2.664, -2.209], [-1.538, 2.664, -0.315], [0.0, 0.0, -0.315], [1.538, 2.664, -0.315], [1.538, 0.888, 0.315], [-1.538, 0.888, 0.315], [0.0, 3.552, 0.315], [1.538, 0.888, 2.203], [-1.538, 0.888, 2.203], [0.0, 3.552, 2.203], [0.0, 1.776, 2.826], [1.538, 4.44, 2.826], [-1.538, 4.44, 2.826], [-0.005, 1.768, 4.723], [1.536, 4.439, 4.723], [-1.536, 4.433, 4.723], [1.537, 0.888, 5.348], [-1.544, 0.881, 5.348], [0.002, 3.544, 5.348], [0.001, 3.555, 7.242], [-1.544, 0.885, 7.242], [1.541, 0.882, 7.241], [1.533, 2.656, 7.851], [-1.532, 2.661, 7.852], [-0.003, 0.005, 7.852], [1.539, 2.665, 9.74], [0.0, 0.002, 9.74], [-1.538, 2.665, 9.74], [-3.075, 1.777, 11.332], [3.076, 1.778, 11.333], [0.0, 1.779, 11.334], [-1.537, 2.666, 12.693], [-4.613, 2.666, 12.693], [-1.538, 0.889, 12.69], [1.538, 2.666, 12.693], [1.538, 0.889, 12.69], [0.0, 3.554, 12.693], [-3.075, 1.778, 14.146], [3.076, 1.778, 14.147], [-0.0, 1.775, 14.142], [1.538, 2.669, 15.667], [0.0, 3.557, 15.67], [-1.537, 2.669, 15.667], [1.537, 0.894, 15.667], [0.0, 0.006, 15.667], [-1.536, 0.894, 15.667], [-3.072, 1.795, 17.175], [3.073, 1.794, 17.176], [-0.0, 1.784, 17.17], [1.537, 2.678, 18.679], [0.001, 3.568, 18.679], [-1.537, 2.678, 18.679], [1.537, 0.907, 18.68], [0.001, 0.021, 18.679], [-1.536, 0.906, 18.679]]}}], "notes_on_the_results": {"notes": ["the search could add or remove atoms at the chemical potentials given, as if from a reservoir, and the interface energy includes what that gained; had the two crystals been their only source, with pure elements left over, the same cells would give 2.37 J/m², or less if those elements reacted in turn", "the learned potential has no spin; in r²SCAN the moments were started parallel, and some may have turned over; no other start was tried, though another order may lie lower, and the real crystal may be antiferromagnetic or nonmagnetic"]}, "run_times": ["structure search with the learned potential PET-MAD, 4 runs (89 to 230 atoms): 724 to 1,378 s each on 16 vCPUs (AMD EPYC).", "r²SCAN relaxation in our DFT code (89 atoms): 3,108 s on 16 vCPUs (Intel Xeon).", "r²SCAN single point in our DFT code (89 atoms): 863 s on 16 vCPUs (Intel Xeon).", "r²SCAN relaxation of the bulk contact, strained and unstrained, in our DFT code (3 atoms): 23 s on 4 vCPUs (AMD EPYC)."]}